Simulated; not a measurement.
{"formula": "OsHBrCl6", "space_group": "P1", "property": "magnetic ground state among collinear orders", "method": {"name": "r²SCAN+rVV10", "program": "dft", "known_error": "On insulators without a U in our tests, it told rightly whether a magnet has a net moment or is an antiferromagnet in 124 of 135, missed measured ordered moments by 0.4 μB on average, and gave an order to 9 of 22 that really have none. Its competing phases and elements may have used any of our builds. Put on one zero, their energies agreed within 0.13 meV per atom in nine of ten, but about one magnetic run in fifty ended in another state."}, "notes": ["The moments are spins alone, and a site's is that within a sphere whose radius is about 0.4 of its atom's shortest bond. That holds only a third to three quarters of a 4d or 5d ion's spin.", "A label such as Cl6 counts that element's sites, in the structure's order.", "The values with spin–orbit coupling rest on a further run, with no atom moved and the spins started along c. All the others leave it out.", "The ground state's two gaps alone don't show whether spin–orbit coupling has inverted the bands.", "Without a U, the gap in r²SCAN+rVV10 of a compound with moments on an open d shell can be several times too narrow.", "The magnetic orders were compared without spin–orbit coupling, which is strong on Os, and can change which is lowest.", "The nearest spins form triangles, whose three spins can't all be opposed. So a non-collinear order, which this search leaves out, may be lower."], "caution": "Some of these results are doubtful; see the notes after them.", "values": {"magnetic_order": "antiferromagnetic", "kind_of_order_is_decided_in_this_method": true, "net_moment_μB_per_formula_unit": 0.0, "site_moments_μB": {"Os": [1.07, -1.07], "Cl6": [0.09, -0.09], "Cl5": [0.15, -0.15], "Cl4": [0.04, -0.04], "Cl3": [0.05, -0.05]}, "with_spin_orbit": {"sizes_of_spin_moments_μB": {"Os": 1.02}}, "without_it_on_the_same_k_points": {"sizes_of_spin_moments_μB": {"Os": 1.07}}, "list_of_orders": [{"order": "spins opposed in none of the Os–Os pairs at 6.05 Å, all at 6.07 Å and none at 7.26 Å", "energy_meV_per_magnetic_atom": -4.9}, {"order": "spins opposed in half of the Os–Os pairs at 6.05 Å, 3/4 at 6.07 Å and none at 7.26 Å", "energy_meV_per_magnetic_atom": -1.9}, {"order": "the ground state's order (spins opposed in all of the Os–Os pairs at 6.05 Å, half at 6.07 Å and none at 7.26 Å)", "energy_meV_per_magnetic_atom": -1.8}, {"order": "parallel spins", "energy_meV_per_magnetic_atom": 0}]}, "structure": {"cell": {"a": 6.059, "b": 6.063, "c": 7.265, "alpha": 91.14, "beta": 90.66, "gamma": 119.83}, "sites": [["Os", "1a", 0, 0, 0], ["H", "1a", 0.0029, 0.4936, 0.0203], ["Br", "1a", 0.3127, 0.1574, 0.5081], ["Cl", "1a", 0.0021, 0.6643, 0.8394], ["Cl", "1a", 0.008, 0.3435, 0.1731], ["Cl", "1a", 0.315, 0.3025, 0.8153], ["Cl", "1a", 0.3362, 0.0326, 0.183], ["Cl", "1a", 0.6966, 0.9832, 0.8077], ["Cl", "1a", 0.712, 0.7265, 0.2022]], "relaxed_in": "r²SCAN+rVV10", "starting_structure": "a calculated one from the Alexandria database"}, "ground_state": {"method": "r²SCAN+rVV10", "program": "dft", "energy_above_hull_meV_per_atom": 82}, "notes_on_the_results": {"notes": ["By their coarse meshes of k-points, the list's energies can be several meV off.", "The crystal's relaxation began in space group C2 with 9 atoms in the primitive cell, and didn't keep that symmetry.", "Spins are opposed in 2/3 of the Os–Os pairs at 6.07 Å and in none at 7.27 Å. The spins form alternating (1 −1 0) layers, 5.2 Å apart. With its spins parallel, the net moment is 2.00 μB per formula unit, which counts the spin outside the spheres too.", "This is the lowest state found from 13 collinear starts. The list's distances and energies, per Os, are from rougher runs with fewer k-points, on the structure to which parallel spins first relaxed. With the two compared states relaxed and with the full k-points, this state lies 1.5 meV per Os below parallel spins. The order that is lowest in the list ends 3.8 meV per Os above this one. It seems to lack the change of structure that this one has. So that difference may be no coupling of the spins, and the pattern of the opposed spins is in doubt. The list leaves out further states, from +7.3 up. In the list, the states at −1.9 and 0 are metals.", "Parallel spins gain 7.2 meV per Os by a distortion that changes the crystal's symmetry, to which an opposed order led, and the comparison allows for that."]}}